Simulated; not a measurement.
{"formula": "GdLuCu2O2S2", "space_group": "P4mm", "property": "refractive index and optical absorption", "method": {"name": "r²SCAN by independent particles, moved to HSE06's gap, without excitons, local fields, phonons or spin–orbit coupling", "program": "dft", "known_error": "We have no test on magnets, and in our tests on 54 other crystals with direct gaps over 1.2 eV, it missed the refractive index measured below the gap by 3% on average."}, "notes": ["In a magnet one shift for all transitions is crude, and those within an ion's own shell, which colour many such crystals, are missing. r²SCAN misplaces the f levels of Gd, so the transitions from or to them are unreliable.", "r²SCAN puts lutetium's filled 4f level too high, so it may form the valence top here or mix into it, where a real crystal's doesn't.", "The onsets share the error of HSE06's gap. In our tests on 80 compounds of Cu or Ag, HSE06 missed the measured gap by 0.35 eV on average, and was usually too narrow.", "The remaining notes are on the crystal's structure and ground state.", "The gap in r²SCAN is typically 20 to 30% too narrow, by our tests.", "r²SCAN can choose the wrong magnetic order, or give one to a crystal that really has none."], "values": {"refractive_index_at_long_wavelengths": 2.53, "electronic_permittivity": 6.39, "refractive_index_at_589_nm": 2.68, "refractive_index_at_589_nm_by_polarisation": {"across c": 2.72, "along c": 2.58}, "birefringence_at_long_wavelengths": 0.098, "birefringence_at_589_nm": 0.137, "abbe_number": null, "onset_of_direct_absorption_at_1_per_μm_eV": 2.62, "onset_above_band_gap_eV": 0.05, "onset_of_direct_absorption_at_10_per_μm_eV": 3.41, "direct_absorption_at_589_nm_per_μm": 0, "efficiency_of_an_ideal_solar_cell_0.5_μm_thick_by_direct_absorption_percent": 9.7}, "structure": {"cell": {"a": 3.794, "c": 8.34}, "sites": [["Gd", "1a", 0, 0, 0], ["Lu", "1b", 0.5, 0.5, 0.2748], ["Cu", "2c", 0.5, 0, 0.6366], ["O", "2c", 0.5, 0, 0.1464], ["S", "1a", 0, 0, 0.465], ["S", "1b", 0.5, 0.5, 0.8146]], "relaxed_in": "r²SCAN", "starting_structure": "a calculated one from the Open Quantum Materials Database"}, "ground_state": {"method": "r²SCAN", "program": "dft", "energy_above_hull_meV_per_atom": 42, "magnetic_order": "antiferromagnetic"}, "notes_on_the_results": {"notes": ["Every transition is moved up by 0.77 eV, which makes the least direct gap 2.56 eV, as in HSE06. That is also its band gap.", "The transition across r²SCAN's least direct gap is allowed: its Kane energy 2|p|²/m is 1.75 eV, as a mean over polarisations (2.6 across c and 0.00 along c). That is summed over the 2 transitions within about 0.03 eV of the lowest.", "Some polarisation reaches 1 per μm at 2.59 eV, and at 3.16 eV all of them do, a spread of 0.57 eV. By axis, it is first reached at 2.59 eV across c and 3.16 eV along c.", "Up to 10 eV, the mean ε₂, smoothed by 0.1 eV, has 5 peaks, of which the lowest in energy and the most prominent are 6.8 at 5.4 eV, 8.8 at 7.4 eV, 8.5 at 8.3 eV and 7.0 at 9.3 eV.", "The mean index rises by 0.1691 from 656 to 486 nm, for an Abbe number of 9.9, which doesn't count, since the crystal absorbs at or near those wavelengths.", "Sunlight (AM1.5G) offers 5.4 mA/cm² above the band gap of 2.56 eV, of which a film 500 nm thick on a mirror, with no reflection at its front, absorbs 4.7. With only the radiative loss of a perfect absorber with that gap, a film's efficiency would be 9.7%."]}, "run_times": {"this_property": ["HSE06 single point (16 atoms, 32 k-points, spin-polarised): 59 s on 16 vCPUs (Intel Xeon).", "r²SCAN single point with independent-particle optics (16 atoms, 150 k-points, 75-point k-mesh for the optics, 190 bands, k·p interpolation between the k-points, spin-polarised): 3.9 min on 4 vCPUs (Intel Xeon).", "r²SCAN single point with independent-particle optics (16 atoms, 150 k-points, 1 k-point for the optics, 58 empty bands, spin-polarised): 1.7 min on 4 vCPUs (Intel Xeon).", "Together these used 38 vCPU-minutes."]}}